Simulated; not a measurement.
{"formula": "Sr3Cr2MoO9", "space_group": "P-3m1", "property": "surface energy and band edges", "of": {"face": "(0 1 -1 1)", "terminations": ["Cr2MoO6, with Sr3O3 at 1.95 Å beneath it as cut", "Sr3O3, with Cr2MoO6 at 1.95 Å beneath it as cut"]}, "method": {"name": "r²SCAN+U (U = 1 eV on Cr and 2.7 eV on Mo) on a slab, with HSE06 for the band edges that are marked so", "program": "dft", "known_error": "Magnets with a gap are untested, and on ten faces of other crystals ionisation energies were on average 0.8 eV too low in r²SCAN and 0.4 eV off in HSE06, and up to 1.7 and 1.1 too low. No slab in those tests had a U."}, "notes": ["The slab was started in the crystal's magnetic order, and no other was tried at the face.", "The band edges are the crystal's own, and leave out the face's states in the gap, which either side may hold.", "The moments are sizes, for each element's outermost atoms, however deep those lie. Each is within a sphere whose radius is about 0.4 of its atom's shortest bond, so a change in that bond at the face changes the value by that alone.", "The cut breaks 26.3 Sr–O (2.64 to 2.88 Å), 4.4 Cr–O (1.93 to 2.01 Å) and 2.2 Mo–O (1.91 Å) bonds per nm², for the two new faces together.", "The slab's two sides differ, so its energy and stress are their means, and any pair of numbers is in the order of the terminations.", "With a U, the d or f electrons at a face may have several states, and no other was sought.", "The slab is bare and stoichiometric. A learned potential (PET-OMat) chose its cut and starting positions, from which r²SCAN+U relaxed it, with its middle held. A reconstruction may have been missed.", "The remaining notes are on the crystal's structure and ground state.", "In our tests on oxides, the gap in r²SCAN with a U missed measured ones by 0.5 eV on average, and was about as often too wide as too narrow.", "r²SCAN+U can choose the wrong magnetic order, or give one to a crystal that really has none."], "caution": "Some of these results are doubtful; see the notes after them.", "structure": {"cell": {"a": 5.507, "c": 6.773}, "sites": [["Sr", "1a", 0, 0, 0], ["Sr", "2d", "1/3", "2/3", 0.3117], ["Cr", "2d", "1/3", "2/3", 0.8397], ["Mo", "1b", 0, 0, 0.5], ["O", "3e", 0.5, 0, 0], ["O", "6i", 0.1638, 0.8362, 0.6627]], "relaxed_in": "r²SCAN+U (U = 1 eV on Cr and 2.7 eV on Mo)", "starting_structure": "a calculated one from the Alexandria database", "slab": {"atoms": 75, "thickness_A": 19.5, "surface_cell": {"a": 5.51, "b": 8.73, "gamma": 108.4}}}, "values": {"mean_surface_energy_J_per_m2": 1.33, "ionisation_energy_eV": [5.36, 3.21], "electron_affinity_eV": [3.93, 1.77], "ionisation_energy_hse06_eV": [6.17, 4.04], "electron_affinity_hse06_eV": [3.76, 1.64], "filled_surface_states_above_valence_top_eV": 0.43, "mean_tensile_surface_stress_averaged_over_directions_N_per_m": 2.0, "outer_atoms_move_out_from_slab_middle_A": [{"Cr": -0.08, "O": {"least": -0.11, "greatest": 0.02}, "Mo": -0.14}, {"Sr": {"least": -0.22, "greatest": -0.11}, "O": 0.04}], "moment_within_spheres_of_topmost_atoms_μB": [{"Cr": 2.25}, {"Cr": 2.29}], "their_moment_within_spheres_in_the_crystal_μB": [{"Cr": 2.27}, {"Cr": 2.27}]}, "ground_state": {"method": "r²SCAN+U", "program": "dft", "energy_above_hull_meV_per_atom": 0, "magnetic_order": "antiferromagnetic"}, "notes_on_the_results": {"notes": ["Those differ slightly, which adds to the error of any difference between the runs, and can by itself fail a check."]}, "run_times": {"this_property": ["The learned potential PET-OMat, first guess at the structure, which DFT may not use (15 atoms): 8 s on 4 vCPUs (AMD EPYC).", "The learned potential PET-OMat, screening and relaxations of candidate slabs, 4 runs (at most 96 atoms): from 62 s (1 face) to 11 min (13 faces) on 16 vCPUs, summing to 21 min.", "r²SCAN+U single point, 25 runs (spin-polarised): from 19 s (45 atoms, 9 k-points, cell with vacuum) to 14 min (90 atoms, 60 k-points, cell with vacuum) on 16 vCPUs, summing to 60 min.", "r²SCAN+U single point, 3 runs (15 atoms, spin-polarised): from 28 s (4×4×4 k-mesh) to 98 s (112 k-points) on 4 vCPUs (Intel Xeon), summing to 3.1 min.", "r²SCAN+U relaxation in a fixed cell, 8 runs (spin-polarised, cell with vacuum): from 50 s (45 atoms, 9 k-points, 7 steps) to 22 min (150 atoms, 8 k-points, 9 steps) on 16 vCPUs, summing to 38 min.", "r²SCAN+U single point with band energies, 4 runs (spin-polarised, cell with vacuum): from 7.9 min (75 atoms, 36 k-points, bands at 26 k-points) to 25 min (150 atoms, 12 k-points, bands at 18 k-points) on 16 vCPUs, summing to 51 min.", "r²SCAN+U single point with band energies (15 atoms, 36 k-points, bands at 1 k-point, spin-polarised): 17 s on 4 vCPUs (Intel Xeon).", "HSE06 single point with band energies (15 atoms, 36 k-points, bands at 2 k-points, spin-polarised): 68 s on 16 vCPUs (Intel Xeon).", "HSE06 single point, 4 runs (spin-polarised, cell with vacuum): from 2.8 min (45 atoms, 9 k-points) to 8.4 min (90 atoms, 3 k-points) on 16 vCPUs, summing to 20 min.", "r²SCAN+U single point, 2 runs (45 atoms, spin-polarised, cell with vacuum): 1.9 min (16 k-points) and 3.4 min (100 k-points) on 16 vCPUs (AMD EPYC).", "Together these used 52 vCPU-hours.", "These runs were for 6 cuts of its faces together."]}}